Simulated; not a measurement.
{"formula": "BeO", "space_group": "P6_3mc", "property": "a dopant's or impurity's charge states, levels and formation energy", "of": {"defect": "Rh on Be's site"}, "series": ["Guests on Be's site in BeO (P6_3mc)", "Rh on Be's site in different crystals"], "results": {"r²SCAN": {"method": {"name": "r²SCAN supercell at one k-point, searched from several starting structures in PBEsol, corrected for its size, and set against HSE06's band edges, with the energies of the states that are stable or nearly so from a larger supercell of 224 atoms", "program": "VASP 6.6.1 for the supercells and the alignment of the band edges, and our DFT code for the host's permittivities, gap in HSE06 and competing phases, with our own scripts for the search, the relaxations and the size correction", "known_error": "As it's run here, against 33 measured levels of 4d and 5d metals on a site (21 in Si or Ge), this method was 0.18 eV off on average, or 14% of the gap (35% at worst), and mostly too high, where guessing mid-gap is 26% off. Any that it didn't find in the gap (5) count as at its edge. That passed our mark. The tests of the method as it's run here weren't blind: the calculation, and our rules for which values count, were refined after results on those cases had been seen, though nothing was fitted to them. Formation energies were checked only for 8 interstitial 3d metals in Si, and were 0.43 eV (16%) from measured ones on average, and mostly too low.", "formation_energies": "They are VASP's, all lowered by 0.13 eV, which is our DFT code's difference from it on single points at a charge of 0, each with its own elements. That is because VASP's PAW files here are lighter."}, "values": {"host_band_gap_in_HSE06_eV": 9.56, "stable_charges": [3, 2, 1, 0, -1, -2, -3], "further_charges_may_be_stable": true, "transition_levels": [{"charges": "+3/+2", "above_valence_band_eV": 0.53, "below_conduction_band_eV": 9.03}, {"charges": "+2/+1", "above_valence_band_eV": 1.76, "below_conduction_band_eV": 7.8}, {"charges": "+1/0", "above_valence_band_eV": 3.32, "below_conduction_band_eV": 6.24}, {"charges": "0/-1", "above_valence_band_eV": 5.47, "below_conduction_band_eV": 4.1}, {"charges": "-1/-2", "above_valence_band_eV": 7.1, "below_conduction_band_eV": 2.46}, {"charges": "-2/-3", "above_valence_band_eV": 7.76, "below_conduction_band_eV": 1.8}], "formation_energy_with_fermi_level_at_valence_band_top_eV": {"+3": -0.97, "+2": -0.43, "+1": 1.33, "0": 4.65, "-1": 10.12, "-2": 17.22, "-3": 24.98}, "formation_energy_with_fermi_level_in_mid_gap_eV": 4.65, "growth_for_these_energies": {"favours_the_defect": "most", "chemical_potentials_from_elements_at_0_K_eV": {"Rh": 0.0, "Be": -4.42}, "in_equilibrium_with": ["elemental Rh", "solid BeRh₂O₄ from our own calculations"]}, "unpaired_electrons": {"+3": 0, "+2": 1, "+1": 2, "0": 3, "-1": 2, "-2": 1, "-3": 0}, "capture_of_a_carrier": {"charge_before": -1, "captures": "hole", "zero_phonon_line_eV": 5.47, "relaxation_energy_eV": 1.02, "mean_phonon_energy_meV": 104, "huang_rhys_factor": 9.8, "classical_barrier_to_nonradiative_capture_eV": 4.86, "emission_peak_if_radiative_eV": 4.45, "emission_width_at_300_K_eV": 0.78}}, "bader_charges": {"method": "Bader's partition of r²SCAN's density in our DFT code, on VASP's structures and spins, in units of e. They are usually much smaller than formal charges.", "by_the_cell's_charge": {"+3": {"guest": 1.72, "atom_that_it_replaces": 1.76, "nearest_neighbours": [{"element": "O", "count": 5, "mean_charge": -1.28, "in_the_perfect_crystal": -1.76}]}, "+2": {"guest": 1.53, "atom_that_it_replaces": 1.76, "nearest_neighbours": [{"element": "O", "count": 5, "mean_charge": -1.4, "in_the_perfect_crystal": -1.76}]}, "+1": {"guest": 1.29, "atom_that_it_replaces": 1.76, "nearest_neighbours": [{"element": "O", "count": 5, "mean_charge": -1.51, "in_the_perfect_crystal": -1.76}]}, "0": {"guest": 1.01, "atom_that_it_replaces": 1.76, "nearest_neighbours": [{"element": "O", "count": 4, "mean_charge": -1.58, "in_the_perfect_crystal": -1.76}]}, "−1": {"guest": 0.54, "atom_that_it_replaces": 1.76, "nearest_neighbours": [{"element": "O", "count": 4, "mean_charge": -1.66, "in_the_perfect_crystal": -1.76}]}, "−2": {"guest": -0.09, "atom_that_it_replaces": 1.76, "nearest_neighbours": [{"element": "Be", "count": 2, "mean_charge": 1.75, "in_the_perfect_crystal": 1.76}, {"element": "O", "count": 4, "mean_charge": -1.69, "in_the_perfect_crystal": -1.76}]}, "−3": {"guest": -0.82, "atom_that_it_replaces": 1.76, "nearest_neighbours": [{"element": "Be", "count": 3, "mean_charge": 1.74, "in_the_perfect_crystal": 1.76}, {"element": "O", "count": 4, "mean_charge": -1.7, "in_the_perfect_crystal": -1.76}]}}}, "second_code": {"method": "Our DFT code repeated the stable states in r²SCAN as single points on VASP's structures and spins, with its own PAW files and its own energies of the elements. It then searched each for a lower electronic state, with the spin free and the atoms held. The structures, the band edges, any change in a larger supercell and any hydrogen-like estimate are taken from the first calculation, so those aren't checked.", "levels_above_valence_band": {"(+3/+2)": {"VASP_eV": 0.53, "dft_eV": 0.55, "difference_as_percent_of_the_gap": 0.2}, "(+2/+1)": {"VASP_eV": 1.76, "dft_eV": 1.77, "difference_as_percent_of_the_gap": 0.1}, "(+1/0)": {"VASP_eV": 3.32, "dft_eV": 3.29, "difference_as_percent_of_the_gap": -0.3}, "(0/−1)": {"VASP_eV": 5.47, "dft_eV": 5.44, "difference_as_percent_of_the_gap": -0.3}, "(−1/−2)": {"VASP_eV": 7.1, "dft_eV": 7.11, "difference_as_percent_of_the_gap": 0.1}, "(−2/−3)": {"VASP_eV": 7.76, "dft_eV": 7.77, "difference_as_percent_of_the_gap": 0.1}}, "formation_energy_from_the_elements_in_mid_gap": {"VASP_eV": 9.2, "dft_eV": 9.07, "difference_as_percent": -1.4}, "search_by_charge": {"+3": "It found no state more than 0.05 eV lower.", "+2": "It found no state more than 0.05 eV lower.", "+1": "It found no state more than 0.05 eV lower.", "0": "It found no state more than 0.05 eV lower.", "−1": "It found no state more than 0.05 eV lower.", "−2": "It found no state more than 0.05 eV lower.", "−3": "It found no state more than 0.05 eV lower."}}, "g0w0": {"method": "Our DFT code ran G₀W₀ from r²SCAN, without spin–orbit coupling, on the host's own cell, with a k-mesh of 5×5×3, and on the defect's closed shells, with the supercell's 104 sites and one k-point. A closed shell's quasiparticle gives the level with the atoms held, and our own code corrects that for the cell's size, taking its charge as a point. VASP's energy of the relaxation that follows is added where an electron leaves, and subtracted where one arrives. A level that takes several electrons at once is the mean of its steps. These levels weren't converged in the cell's size or checked against measurements, and a d or f level can depend strongly on the functional from which G₀W₀ starts.", "host's_gap_eV": 11.27, "levels": {"(+3/+2)": {"r²SCAN's_level_as_percent_of_HSE06's_gap": 6, "G₀W₀'s_level_above_its_valence_band_eV": 0.96, "as_percent_of_its_gap": 9, "steps": [{"from_charge": 3, "to_charge": 2, "G₀W₀'s_level_with_the_atoms_held_eV": 1.93, "r²SCAN's_relaxation_energy_eV": 1.1, "change_in_a_larger_supercell_eV": 0.14}]}, "(−2/−3)": {"r²SCAN's_level_as_percent_of_HSE06's_gap": 81, "G₀W₀'s_level_above_its_valence_band_eV": 8.76, "as_percent_of_its_gap": 78, "steps": [{"from_charge": -3, "to_charge": -2, "G₀W₀'s_level_with_the_atoms_held_eV": 7.5, "change_in_a_larger_supercell_eV": -0.12}]}}}}, "HSE06": {"method": {"name": "HSE06 supercell at one k-point, with the atoms relaxed from where r²SCAN left them after a search in PBEsol, and also from where the other hybrid did, and corrected for its size, with r²SCAN's changes of energy in a larger supercell of 224 atoms", "program": "Our DFT code, after the semilocal runs in VASP 6.6.1, with our own scripts for the search, the relaxations and the size correction", "known_error": "As it's run here, against 33 measured levels of 4d and 5d metals on a site (21 in Si or Ge), this method was 0.12 eV off on average, or 10% of the gap (32% at worst), and mostly too high, where guessing mid-gap is 26% off. Any that it didn't find in the gap (6) count as at its edge. That passed our mark. The tests of the method as it's run here weren't blind: the calculation, and our rules for which values count, were refined after results on those cases had been seen, though nothing was fitted to them."}, "values": {"host_band_gap_eV": 9.56, "stable_charges": [3, 2, 1, 0, -1, -2, -3], "transition_levels": [{"charges": "+3/+2", "above_valence_band_eV": 0.16, "below_conduction_band_eV": 9.41}, {"charges": "+2/+1", "above_valence_band_eV": 1.45, "below_conduction_band_eV": 8.12}, {"charges": "+1/0", "above_valence_band_eV": 3.08, "below_conduction_band_eV": 6.49}, {"charges": "0/-1", "above_valence_band_eV": 5.28, "below_conduction_band_eV": 4.29}, {"charges": "-1/-2", "above_valence_band_eV": 7.01, "below_conduction_band_eV": 2.55}, {"charges": "-2/-3", "above_valence_band_eV": 7.76, "below_conduction_band_eV": 1.8}], "capture_of_a_carrier": {"charge_before": -1, "captures": "hole", "zero_phonon_line_eV": 5.28, "relaxation_energy_eV": 1.02, "mean_phonon_energy_meV": 106, "huang_rhys_factor": 9.7, "classical_barrier_to_nonradiative_capture_eV": 4.43, "emission_peak_if_radiative_eV": 4.26, "emission_width_at_300_K_eV": 0.79}}}, "DD-RSH-CAM": {"method": {"name": "DD-RSH-CAM supercell at one k-point, with the atoms relaxed from where r²SCAN left them after a search in PBEsol, and also from where the other hybrid did, and corrected for its size, with r²SCAN's changes of energy in a larger supercell of 224 atoms", "program": "Our DFT code, after the semilocal runs in VASP 6.6.1, with our own scripts for the search, the relaxations and the size correction", "known_error": "As it's run here, against 31 measured levels of 4d and 5d metals on a site (21 in Si or Ge), this method was 0.17 eV off on average, or 13% of the gap (32% at worst), and mostly too high, where guessing mid-gap is 25% off. Any that it didn't find in the gap (6) count as at its edge. That passed our mark. It gave no value for 2 more. The tests of the method as it's run here weren't blind: the calculation, and our rules for which values count, were refined after results on those cases had been seen, though nothing was fitted to them."}, "values": {"host_band_gap_eV": 11.66, "stable_charges": [3, 2, 1, 0, -1, -2, -3], "further_charges_may_be_stable": true, "transition_levels": [{"charges": "+3/+2", "above_valence_band_eV": 1.13, "below_conduction_band_eV": 10.53}, {"charges": "+2/+1", "above_valence_band_eV": 2.4, "below_conduction_band_eV": 9.26}, {"charges": "+1/0", "above_valence_band_eV": 4.08, "below_conduction_band_eV": 7.58}, {"charges": "0/-1", "above_valence_band_eV": 6.8, "below_conduction_band_eV": 4.86}, {"charges": "-1/-2", "above_valence_band_eV": 8.85, "below_conduction_band_eV": 2.81}, {"charges": "-2/-3", "above_valence_band_eV": 9.52, "below_conduction_band_eV": 2.14}], "capture_of_a_carrier": {"charge_before": -1, "captures": "hole", "zero_phonon_line_eV": 6.8, "relaxation_energy_eV": 1.09, "mean_phonon_energy_meV": 109, "huang_rhys_factor": 9.9, "classical_barrier_to_nonradiative_capture_eV": 7.53, "emission_peak_if_radiative_eV": 5.72, "emission_width_at_300_K_eV": 0.82}}}}, "formation_energy_from_the_elements_in_mid_gap": {"about": "The guest comes from its element at 0 K, and any atom that it replaces returns to its own, so no compound limits their chemical potentials. The Fermi level is in the middle of HSE06's gap, and each method has its own lowest charge there. The elements have r²SCAN's structures and magnetic orders in each method, but for weak moments and moves worth under 0.05 eV, and any change that r²SCAN found in a larger supercell is added in each. Unless it's noted otherwise, the r²SCAN and rev-vdW-DF2 values are VASP's, shifted by our DFT code's difference from it on single points in r²SCAN. The HSE06 value comes from the same code and supercells as its levels, with no dispersion forces. The rev-vdW-DF2 value comes from single points in VASP on r²SCAN's structures and spins, at each charge within 0.5 eV of the lowest in r²SCAN. HSE06's and rev-vdW-DF2's formation energies haven't been checked against measurements. HSE06's value rests on elemental Rh, and a hybrid is poorly suited to a metal with partly filled d bands.", "r²SCAN": {"program": "VASP, shifted towards our DFT code", "charge": 0, "energy_eV": 9.07}, "HSE06": {"program": "our DFT code", "charge": 0, "energy_eV": 8.4, "by_charge_with_fermi_level_at_valence_band_top_eV": {"+3": 3.72, "+2": 3.88, "+1": 5.33, "0": 8.4, "−1": 13.68, "−2": 20.7, "−3": 28.46}}, "rev-vdW-DF2": {"program": "VASP, shifted towards our DFT code", "charge": 0, "energy_eV": 9.61}, "agreement": {"on_the_sign": "they agree", "spread_eV": 1.21, "spread_as_percent_of_the_mean_size": 13}}, "explaining_quantities": {"about": "These are for the first supercell, and the charges that came out stable, except those whose energy is only an estimate. Each functional relaxes from the last one's structure, and stops once it's predicted to gain under 8 meV more (16 in r²SCAN, after its first step), so distances may be a few hundredths of an Å off its own minimum, or still the last one's. One k-point can split bonds that should be equal, by as much as 6% for a soft centre in a narrow gap, and so a splitting of that size doesn't show a real distortion. A guest's move off its site may be false too. Orbitals are Kohn–Sham ones at the supercell's one k-point, which misses the band edges, and count from that functional's own valence-band top with no correction for the cell's charge, so they aren't transition levels. The nearest atoms needn't all be bonded.", "host_band_edges_on_r²SCAN's_structure_with_the_mean_potentials_aligned": {"r²SCAN": {"valence_band_top_eV": 0.0, "conduction_band_bottom_eV": 8.57}, "HSE06": {"valence_band_top_eV": -0.89, "conduction_band_bottom_eV": 8.67}}, "host_static_permittivity_in_r²SCAN_principal_values": [6.7, 6.7, 7.5], "r²SCAN": {"moments_and_shares": "within VASP's atomic spheres", "nearest_atoms_of_the_replaced_atom_Å": {"O": [1.64, 1.64, 1.64, 1.65]}, "by_charge": {"+3": {"nearest_atoms_Å": {"O": [1.82, 1.82, 1.82, 1.97, 2.1]}, "guest_off_its_site_Å": 0.27, "largest_move_of_a_host_atom_Å": 0.35, "the_cell's_moment_μB": 0, "highest_filled_orbital": {"eV": -0.31, "percent_on_the_guest": 3}, "lowest_empty_orbital": {"eV": 1.02, "percent_on_the_guest": 55}}, "+2": {"nearest_atoms_Å": {"O": [1.87, 1.89, 1.89, 1.99, 2.13]}, "guest_off_its_site_Å": 0.29, "largest_move_of_a_host_atom_Å": 0.38, "the_cell's_moment_μB": 1, "moment_on_the_guest_μB": 0.62, "highest_filled_orbital": {"eV": 0.77, "percent_on_the_guest": 51}, "lowest_empty_orbital": {"eV": 1.78, "percent_on_the_guest": 60}}, "+1": {"nearest_atoms_Å": {"O": [1.96, 1.96, 1.97, 1.98, 2.19]}, "guest_off_its_site_Å": 0.25, "largest_move_of_a_host_atom_Å": 0.38, "the_cell's_moment_μB": 2, "moment_on_the_guest_μB": 1.37, "highest_filled_orbital": {"eV": 1.54, "percent_on_the_guest": 58}, "lowest_empty_orbital": {"eV": 3.2, "percent_on_the_guest": 71}}, "0": {"nearest_atoms_Å": {"O": [2.02]}, "guest_off_its_site_Å": 0.03, "largest_move_of_a_host_atom_Å": 0.38, "the_cell's_moment_μB": 3, "moment_on_the_guest_μB": 2.19, "highest_filled_orbital": {"eV": 2.38, "percent_on_the_guest": 63}, "lowest_empty_orbital": {"eV": 4.33, "percent_on_the_guest": 78}}, "-1": {"nearest_atoms_Å": {"O": [2.07, 2.09, 2.1, 2.58]}, "guest_off_its_site_Å": 0.16, "largest_move_of_a_host_atom_Å": 0.51, "the_cell's_moment_μB": 2, "moment_on_the_guest_μB": 1.59, "highest_filled_orbital": {"eV": 4.49, "percent_on_the_guest": 81}, "lowest_empty_orbital": {"eV": 5.65, "percent_on_the_guest": 83}}, "-2": {"nearest_atoms_Å": {"O": [2.08, 2.11, 2.25], "Be": [2.32, 2.43]}, "guest_off_its_site_Å": 0.26, "largest_move_of_a_host_atom_Å": 0.59, "the_cell's_moment_μB": 1, "moment_on_the_guest_μB": 0.89, "highest_filled_orbital": {"eV": 5.21, "percent_on_the_guest": 83}, "lowest_empty_orbital": {"eV": 6.47, "percent_on_the_guest": 83}}, "-3": {"nearest_atoms_Å": {"O": [2.25, 2.26], "Be": [2.15, 2.21, 2.23]}, "guest_off_its_site_Å": 0.36, "largest_move_of_a_host_atom_Å": 0.63, "the_cell's_moment_μB": 0, "highest_filled_orbital": {"eV": 5.25, "percent_on_the_guest": 84}, "lowest_empty_orbital": {"eV": 8.77, "percent_on_the_guest": 39}}}}, "HSE06": {"moments_and_shares": "Hirshfeld's and Voronoi's, in our DFT code", "nearest_atoms_of_the_replaced_atom_Å": {"O": [1.64, 1.64, 1.64, 1.65]}, "by_charge": {"+3": {"nearest_atoms_Å": {"O": [1.8, 1.8, 1.81, 1.94]}, "guest_off_its_site_Å": 0.27, "largest_move_of_a_host_atom_Å": 0.4, "the_cell's_moment_μB": 0, "highest_filled_orbital": {"eV": -0.34, "percent_on_the_guest": 1}, "lowest_empty_orbital": {"eV": 2.29, "percent_on_the_guest": 48}}, "+2": {"nearest_atoms_Å": {"O": [1.87, 1.87, 1.87, 1.96, 2.07]}, "guest_off_its_site_Å": 0.29, "largest_move_of_a_host_atom_Å": 0.39, "the_cell's_moment_μB": 1, "moment_on_the_guest_μB": 0.61, "highest_filled_orbital": {"eV": 0.59, "percent_on_the_guest": 39}, "lowest_empty_orbital": {"eV": 3.11, "percent_on_the_guest": 52}}, "+1": {"nearest_atoms_Å": {"O": [1.94, 1.94, 1.95, 1.97, 2.13]}, "guest_off_its_site_Å": 0.26, "largest_move_of_a_host_atom_Å": 0.37, "the_cell's_moment_μB": 2, "moment_on_the_guest_μB": 1.34, "highest_filled_orbital": {"eV": 1.43, "percent_on_the_guest": 46}, "lowest_empty_orbital": {"eV": 4.65, "percent_on_the_guest": 62}}, "0": {"no_atom_moved_in_this_functional": true, "nearest_atoms_Å": {"O": [2.02]}, "guest_off_its_site_Å": 0.03, "largest_move_of_a_host_atom_Å": 0.38, "the_cell's_moment_μB": 3, "moment_on_the_guest_μB": 2.17, "highest_filled_orbital": {"eV": 2.14, "percent_on_the_guest": 51}, "lowest_empty_orbital": {"eV": 5.69, "percent_on_the_guest": 67}}, "-1": {"nearest_atoms_Å": {"O": [2.07, 2.08, 2.08]}, "guest_off_its_site_Å": 0.14, "largest_move_of_a_host_atom_Å": 0.5, "the_cell's_moment_μB": 2, "moment_on_the_guest_μB": 1.54, "highest_filled_orbital": {"eV": 4.44, "percent_on_the_guest": 68}, "lowest_empty_orbital": {"eV": 7.15, "percent_on_the_guest": 68}}, "-2": {"nearest_atoms_Å": {"O": [2.08, 2.09, 2.26], "Be": [2.31, 2.42]}, "guest_off_its_site_Å": 0.26, "largest_move_of_a_host_atom_Å": 0.57, "the_cell's_moment_μB": 1, "moment_on_the_guest_μB": 0.81, "highest_filled_orbital": {"eV": 5.25, "percent_on_the_guest": 69}, "lowest_empty_orbital": {"eV": 8.07, "percent_on_the_guest": 65}}, "-3": {"nearest_atoms_Å": {"O": [2.25, 2.25], "Be": [2.13, 2.19, 2.21]}, "guest_off_its_site_Å": 0.37, "largest_move_of_a_host_atom_Å": 0.62, "the_cell's_moment_μB": 0, "highest_filled_orbital": {"eV": 5.33, "percent_on_the_guest": 56}, "lowest_empty_orbital": {"eV": 10.0, "percent_on_the_guest": 17}}}}, "DD-RSH-CAM": {"moments_and_shares": "Hirshfeld's and Voronoi's, in our DFT code", "nearest_atoms_of_the_replaced_atom_Å": {"O": [1.64, 1.64, 1.64, 1.65]}, "by_charge": {"+3": {"nearest_atoms_Å": {"O": [1.78, 1.78, 1.78, 1.94]}, "guest_off_its_site_Å": 0.27, "largest_move_of_a_host_atom_Å": 0.43, "the_cell's_moment_μB": 0, "highest_filled_orbital": {"eV": -0.37, "percent_on_the_guest": 1}, "lowest_empty_orbital": {"eV": 4.65, "percent_on_the_guest": 49}}, "+2": {"nearest_atoms_Å": {"O": [1.85, 1.86, 1.87, 1.95, 2.02]}, "guest_off_its_site_Å": 0.28, "largest_move_of_a_host_atom_Å": 0.44, "the_cell's_moment_μB": 1, "moment_on_the_guest_μB": 0.65, "highest_filled_orbital": {"eV": 0.38, "percent_on_the_guest": 33}, "lowest_empty_orbital": {"eV": 5.45, "percent_on_the_guest": 54}}, "+1": {"nearest_atoms_Å": {"O": [1.94, 1.95, 1.95, 1.96]}, "guest_off_its_site_Å": 0.21, "largest_move_of_a_host_atom_Å": 0.46, "the_cell's_moment_μB": 2, "moment_on_the_guest_μB": 1.45, "highest_filled_orbital": {"eV": 1.21, "percent_on_the_guest": 40}, "lowest_empty_orbital": {"eV": 7.31, "percent_on_the_guest": 64}}, "0": {"nearest_atoms_Å": {"O": [2.02]}, "guest_off_its_site_Å": 0.02, "largest_move_of_a_host_atom_Å": 0.38, "the_cell's_moment_μB": 3, "moment_on_the_guest_μB": 2.3, "highest_filled_orbital": {"eV": 1.8, "percent_on_the_guest": 45}, "lowest_empty_orbital": {"eV": 8.5, "percent_on_the_guest": 67}}, "-1": {"nearest_atoms_Å": {"O": [2.07, 2.07, 2.08, 2.1]}, "guest_off_its_site_Å": 0.12, "largest_move_of_a_host_atom_Å": 0.5, "the_cell's_moment_μB": 2, "moment_on_the_guest_μB": 1.63, "highest_filled_orbital": {"eV": 4.62, "percent_on_the_guest": 69}, "lowest_empty_orbital": {"eV": 10.14, "percent_on_the_guest": 65}}, "-2": {"nearest_atoms_Å": {"O": [2.07, 2.11, 2.26], "Be": [2.34, 2.43]}, "guest_off_its_site_Å": 0.24, "largest_move_of_a_host_atom_Å": 0.56, "the_cell's_moment_μB": 1, "moment_on_the_guest_μB": 0.87, "highest_filled_orbital": {"eV": 5.83, "percent_on_the_guest": 63}, "lowest_empty_orbital": {"eV": 11.13, "percent_on_the_guest": 58}}, "-3": {"nearest_atoms_Å": {"O": [2.0, 2.27, 2.27], "Be": [2.09, 2.15, 2.18]}, "guest_off_its_site_Å": 0.4, "largest_move_of_a_host_atom_Å": 0.63, "the_cell's_moment_μB": 0, "highest_filled_orbital": {"eV": 5.8, "percent_on_the_guest": 50}, "lowest_empty_orbital": {"eV": 12.26, "percent_on_the_guest": 10}}}}}, "structure": {"host": {"relaxed_in": "r²SCAN", "relaxed_by": "our DFT code", "cell": {"a": 2.691, "c": 4.371}, "sites": [["Be", "2b", "1/3", "2/3", 0], ["O", "2b", "1/3", "2/3", 0.3777]], "starting_structure": "a measured one from the Crystallography Open Database"}, "defect_in_r²SCAN": {"supercell_vectors_Å": [[6.727, 6.991, 0.0], [-2.691, 9.321, 0.0], [4.036, 2.33, 8.741]], "the_16_nearest_atoms_from_the_guest_by_charge_Å": {"+3": [["O", 0.02, 1.79, -0.32], ["O", 1.55, -0.89, -0.31], ["O", -1.55, -0.91, -0.32], ["O", 0.01, 0.0, 1.97], ["O", 0.0, -0.01, -2.1], ["Be", 0.01, 1.67, -2.05], ["Be", -1.45, -0.84, -2.06], ["Be", 1.46, -0.84, -2.05], ["Be", -1.45, 2.44, 0.33], ["Be", -2.84, 0.04, 0.33], ["Be", 1.48, 2.43, 0.33], ["Be", -1.38, -2.49, 0.33], ["Be", 2.86, 0.03, 0.33], ["Be", 1.39, -2.5, 0.33], ["Be", -1.39, -0.81, 2.5], ["Be", 0.0, 1.61, 2.5]], "+2": [["O", 1.61, -0.91, -0.29], ["O", 0.16, 1.86, -0.32], ["O", -1.54, -1.05, -0.33], ["O", 0.07, -0.03, 1.99], ["O", 0.06, -0.02, -2.13], ["Be", -1.38, -0.9, -2.0], ["Be", 0.11, 1.66, -2.0], ["Be", 1.52, -0.86, -1.99], ["Be", -2.74, -0.05, 0.31], ["Be", -1.3, 2.42, 0.31], ["Be", -1.32, -2.52, 0.32], ["Be", 1.55, 2.41, 0.31], ["Be", 1.45, -2.48, 0.31], ["Be", 2.89, -0.01, 0.31], ["Be", -1.3, -0.84, 2.49], ["O", -2.52, 1.48, -0.26]], "+1": [["O", 1.67, -0.96, -0.35], ["O", 0.0, 1.93, -0.35], ["O", -1.68, -0.97, -0.35], ["O", 0.0, 0.0, 1.98], ["O", 0.0, 0.0, -2.19], ["Be", 0.0, 1.69, -1.97], ["Be", 1.46, -0.85, -1.97], ["Be", -1.47, -0.85, -1.97], ["Be", 1.4, 2.42, 0.27], ["Be", 1.4, -2.43, 0.27], ["Be", -2.81, 0.0, 0.27], ["Be", 2.81, -0.01, 0.27], ["Be", -1.39, 2.44, 0.27], ["Be", -1.42, -2.43, 0.27], ["Be", 1.37, -0.8, 2.46], ["Be", 0.0, 1.59, 2.46]], "0": [["O", 0.0, 1.91, -0.62], ["O", -1.66, -0.95, -0.62], ["O", 1.65, -0.96, -0.63], ["O", -0.01, 0.0, 2.02], ["O", 0.0, 0.0, -2.63], ["Be", -1.42, -0.81, -2.2], ["Be", 0.0, 1.64, -2.21], ["Be", 1.41, -0.82, -2.21], ["Be", 1.37, 2.4, 0.02], ["Be", 1.39, -2.39, 0.02], ["Be", 2.77, -0.03, 0.02], ["Be", -2.77, -0.01, 0.02], ["Be", -1.42, -2.39, 0.02], ["Be", -1.37, 2.42, 0.02], ["Be", 1.36, -0.79, 2.29], ["Be", -0.01, 1.58, 2.29]], "-1": [["O", 1.64, -1.11, -0.57], ["O", -0.13, 1.98, -0.56], ["O", -1.74, -1.02, -0.53], ["O", -0.1, -0.07, 2.1], ["O", -0.09, -0.06, -2.57], ["Be", -0.1, 1.59, -2.1], ["Be", 1.33, -0.9, -2.1], ["Be", 1.25, 2.34, 0.1], ["Be", 2.66, -0.12, 0.1], ["Be", -1.49, -0.87, -2.08], ["Be", -1.47, 2.35, 0.11], ["Be", -0.1, 1.49, 2.34], ["Be", 1.29, -2.46, 0.1], ["Be", 1.25, -0.85, 2.34], ["Be", -2.81, -0.07, 0.1], ["Be", -1.48, -2.41, 0.11]], "-2": [["O", 1.53, -1.17, -0.7], ["O", -0.32, 1.96, -0.62], ["O", -0.28, -0.03, 2.09], ["O", -1.92, -1.0, -0.61], ["Be", 2.32, -0.02, 0.07], ["Be", 1.08, 2.17, 0.06], ["Be", 1.08, -0.81, 2.23], ["Be", 1.17, -0.89, -2.18], ["Be", -0.26, 1.57, -2.13], ["O", -0.24, -0.06, -2.65], ["Be", 1.13, -2.45, 0.04], ["Be", -0.25, 1.51, 2.28], ["Be", -1.64, -0.85, -2.12], ["Be", -1.63, 2.34, 0.05], ["Be", -1.61, -2.36, 0.04], ["Be", -1.6, -0.82, 2.28]], "-3": [["O", 1.5, -0.87, -1.06], ["O", -0.41, 0.23, 2.0], ["Be", 1.01, -0.59, 1.8], ["Be", 2.2, 0.19, -0.1], ["Be", 0.94, -2.02, -0.11], ["O", -1.95, -0.76, -0.83], ["O", -0.33, 2.07, -0.84], ["Be", 1.03, 2.39, -0.15], ["Be", -1.59, -2.1, -0.15], ["Be", -0.3, 1.75, 2.1], ["Be", -1.67, -0.62, 2.1], ["Be", 1.11, -0.65, -2.48], ["O", -0.29, 0.16, -2.91], ["Be", -0.29, 1.75, -2.34], ["Be", -1.66, -0.63, -2.34], ["O", 2.51, 0.17, 1.58]]}}}, "notes": {"on all the methods": ["Charges from +3 to −3 were calculated, in a supercell of 104 atoms whose images lie 9.7 Å apart. There, at one mean-value k-point, away from Γ, VASP relaxed 97 defect structures with PBEsol, and then, with r²SCAN, the best at each charge that the defect held. A relaxation stops, often at its first step in the second functional, once it is predicted to gain under 4 meV more in the first or 8 meV in the second (16 after its first step), and that gain is counted. One that runs out of steps may have up to 50 meV left. The size correction (after Kumagai and Oba) uses a static permittivity of 6.7 to 7.5 by axis. Of the structures in PBEsol, 52 began from random distortions, at charges of +3, +2, +1, 0, −1, −2 and −3, and one of these came to no usable end. Where PBEsol left other forms near the best there, the lowest few were relaxed in r²SCAN too. Last, 14 in PBEsol began from the best structure of a nearby charge. That stage found no clearly lower state that is counted.", "Only the nearest neighbours are listed, so longer bonds may be left out.", "Every value leaves out spin–orbit coupling, which in r²SCAN hardly changes the host's gap.", "The host was relaxed with its symmetry kept. On a coarser k-mesh that both codes took, VASP's gap with the supercell's PAW files differs from our DFT code's in HSE06 by +0.000 eV (+0.0%), and in DD-RSH-CAM by −0.006 eV (−0.1%).", "DD-RSH-CAM's share of exact exchange comes from the electronic permittivity in r²SCAN, and wasn't made self-consistent. Fitted to the screening in the random-phase approximation on r²SCAN's bands, its inverse range is 1.55 Å⁻¹.", "The search can still miss a lower structure. In 91 settled defects of a random sample, twelve further random starting structures at each charge that they held lowered the least energy at some Fermi level by over 0.1 eV in 11, in r²SCAN's first supercell. The median of those falls was 0.4 eV (17% of the gap), and the largest 1.9 eV. Counting unstable charges too, 27 of 424 states fell by over 0.1 eV. This record's values include no such further random structures.", "To scale any error here, 0.1 eV is 1% of this crystal's gap in HSE06. The tests and other runs of ours that the methods' notes cite mostly used earlier builds of the programs."], "on r²SCAN": ["Aligned by the mean electrostatic potential, HSE06's valence-band top lies 0.89 eV below r²SCAN's, and its conduction-band bottom 0.10 eV above r²SCAN's, whose gap is 8.57 eV with the supercell's settings. Unless it is said below, a deep level stays put while those edges move, so its depth changes by that edge's shift.", "With r²SCAN, VASP also relaxed the states that are stable or nearly so in a larger supercell, of 224 atoms whose images lie 12.5 Å apart, and corrected them likewise. That changed their energies by −0.27 eV at +3, −0.13 eV at +2, −0.09 eV at +1, −0.11 eV at 0, −0.18 eV at −1, −0.31 eV at −2 and −0.43 eV at −3. The results include those changes, while the structures and the relaxation that follows a capture are the first cell's. Any other charge takes the change of the nearest one that was repeated. Counting from the valence-band top, the first cell alone gave (+3/+2) at 0.40 eV; (+2/+1) at 1.72 eV; (+1/0) at 3.34 eV; (0/−1) at 5.54 eV; (−1/−2) at 7.23 eV; (−2/−3) at 7.88 eV. A still larger cell might move (+3/+2), (−1/−2), (−2/−3) and the formation energy by up to as much again, either way.", "At a charge of +1, with two unpaired electrons and 71% of the atoms' spin on one Rh, it has 5 O at 1.96 to 2.19 Å, where Be had 4 O at 1.64 Å, and lies 0.3 Å off the site. At a charge of +2, with one unpaired electron and 63% of the atoms' spin on one Rh, it has 5 O at 1.87 to 2.13 Å, where Be had 4 O at 1.64 Å, and lies 0.3 Å off the site. At a charge of +3, it has 5 O at 1.82 to 2.10 Å, where Be had 4 O at 1.64 Å, and lies 0.3 Å off the site.", "At a charge of −1 the defect can capture a hole from the valence-band top, which frees 5.47 eV. The atoms then move, by 1.6 amu^½ Å in mass-weighted distance, and give 1.02 eV to phonons, so the emission peaks at 4.45 eV. Of that relaxation, 0.44 eV is the correction for the cell's size, mostly for the ions' polarisation beyond it. The motion and its forces are only those within the cell. By the forces that set off that motion, the phonons' mean energy is 104 meV, and so the Huang–Rhys factor is 9.8. That makes the band 0.77 eV wide at half its height in the cold, and 0.78 eV at 300 K. The two states' parabolas cross 4.9 eV up, which is the classical barrier to capture without light. Any error in HSE06's gap passes into these energies. Stiff modes rule the phonons' mean energy, so the Huang–Rhys factor is a lower bound. This isn't the light of a transition within Rh's own d or f shells, which wasn't calculated. The hole is taken from its band's edge, though by this method it first traps itself in this crystal, by 0.62 eV, which would lower the zero-phonon line by as much. In our tests of an earlier version of this method in GaN, emission peaks were 0.15 to 0.9 eV too low, or 4 to 26% of its gap.", "At a charge of −1 at least one starting structure didn't settle, or moved atoms too far out for this cell, and is left out. Where Rh has a partly filled d or f shell, its levels are less sure, since r²SCAN misplaces such a shell.", "O₂ is taken as no richer than at 1000 K and 1 bar, and all else is at 0 K. With the Fermi level less than 0.32 eV above the valence-band top, or less than 1.24 eV below the conduction-band bottom, its energy is below zero, so it would form until it had pushed the Fermi level back.", "The size correction reaches 3.3 eV in the first supercell, so the energy at a charge of +3, +2 and −3 is less sure. The level (+3/+2) lies inside r²SCAN's own valence band, and would leave the gap if it moved with that edge to HSE06's. By this method, the last hole at a charge of +3 is bound hardly more deeply, if at all, than one that traps itself in the perfect crystal, which gains 0.62 eV with its self-interaction avoided. So it may belong or pass to the host, and that charge may not be stable. Its structure at a charge of −2 and −3 isn't described here, and may differ by bonds that are broken or made. HSE06 often makes so wide a gap too narrow, by a few tenths of an eV or, in the widest, by over 2 eV, so levels may lie further from one edge or both than is given, and one just inside the true gap may be missed. The edges' error also passes into the formation energies of charged states, and of those with a shallow or localised carrier.", "The chemical potentials rest on energies at 0 K in r²SCAN, by our DFT code, of the elements, the host and any competing phases, each relaxed within its symmetry and searched for lower magnetic states in small cells. Those phases were picked from lists of known and predicted crystals by earlier calculations and learned potentials' estimates, so one may have been missed. Unmeasured cells that seem to be only the host with a little of the guest weren't counted.", "The potentials depend on a compound of which our lists have no measured structure. If it isn't really so stable, the defect would usually cost less.", "No charge more positive than +3 was calculated, though it may reach one, so a level may be missing, and the formation energy too high."], "on HSE06": ["Our DFT code then relaxed the perfect cell and eight of the defect's structures in HSE06, on the same lattice. The perfect cell's atoms hardly moved. The valence-band top and the gap of 9.56 eV are HSE06's by our DFT code for the crystal's own cell, whose atoms were relaxed likewise, but on a k-mesh and with its symmetry kept. That hardly changed the gap.", "At each structure's end our DFT code searched for a lower electronic state, with the net spin free. The atoms were held in that search, so it can miss a state that is lower only once they have moved. For the states that count it found none more than 0.03 eV lower.", "At a charge of +1 the defect was also relaxed from the structure and spin that it has in DD-RSH-CAM, which gave no clearly lower state that it holds tightly.", "With r²SCAN, VASP also relaxed the states that are stable or nearly so in a larger supercell, of 224 atoms whose images lie 12.5 Å apart, and corrected them likewise. That changed their energies by −0.27 eV at +3, −0.13 eV at +2, −0.09 eV at +1, −0.11 eV at 0, −0.18 eV at −1, −0.31 eV at −2 and −0.43 eV at −3. HSE06 wasn't run in that cell, and its energies at those charges are given the same changes. A still larger cell might move a level by up to as much again, either way. Any other charge takes the change of the nearest one that was repeated.", "As the Fermi level rises through the gap, the defect's charge goes from +3 to +2, then +1, then 0, then −1, then −2, then −3. (+3/+2) lies 0.16 eV above the valence-band top and 9.41 eV below the conduction-band bottom. (+2/+1) lies 1.45 eV above the valence-band top and 8.12 eV below the conduction-band bottom. (+1/0) lies 3.08 eV above the valence-band top and 6.49 eV below the conduction-band bottom. (0/−1) lies 5.28 eV above the valence-band top and 4.29 eV below the conduction-band bottom. (−1/−2) lies 7.01 eV above the valence-band top and 2.55 eV below the conduction-band bottom. (−2/−3) lies 7.76 eV above the valence-band top and 1.80 eV below the conduction-band bottom.", "Counting from the valence-band top, the study from r²SCAN's energies, in the same gap, has (+3/+2) at 0.53 eV; (+2/+1) at 1.77 eV; (+1/0) at 3.32 eV; (0/−1) at 5.47 eV; (−1/−2) at 7.10 eV; (−2/−3) at 7.76 eV.", "At a charge of +1, with two unpaired electrons and 67% of the atoms' spin on one Rh, it has 5 O at 1.94 to 2.13 Å, where Be had 4 O at 1.64 Å, and lies 0.3 Å off the site. At a charge of +2, with one unpaired electron and 60% of the atoms' spin on one Rh, it has 5 O at 1.87 to 2.07 Å, where Be had 4 O at 1.64 Å, and lies 0.3 Å off the site. At a charge of −1, with two unpaired electrons and 77% of the atoms' spin on one Rh, it has 4 O at 2.07 Å, where Be had 4 O at 1.64 Å.", "The defect's own relaxation in HSE06 gained 0.06 eV at +3, 0.06 eV at +2, 0.04 eV at +1, 0.00 eV at 0, 0.00 eV at −1, 0.01 eV at −2 and 0.02 eV at −3.", "At a charge of −1 the defect can capture a hole from the valence-band top, which frees 5.28 eV. The atoms then move, by 1.5 amu^½ Å in mass-weighted distance, and give 1.02 eV to phonons, so the emission peaks at 4.26 eV. Of that relaxation, 0.44 eV is the correction for the cell's size, mostly for the ions' polarisation beyond it. The motion and its forces are only those within the cell. By the forces that set off that motion, the phonons' mean energy is 106 meV, and so the Huang–Rhys factor is 9.7. That makes the band 0.77 eV wide at half its height in the cold, and 0.79 eV at 300 K. The two states' parabolas cross 4.4 eV up, which is the classical barrier to capture without light. Any error in HSE06's gap passes into these energies. Stiff modes rule the phonons' mean energy, so the Huang–Rhys factor is a lower bound. This isn't the light of a transition within Rh's own d or f shells, which wasn't calculated. This hybrid's light, as it's calculated here, wasn't checked against measurement.", "At a charge of −1 at least one starting structure didn't settle, or moved atoms too far out for this cell, and is left out. Where Rh has a partly filled d or f shell, its levels are less sure, since its starting structures and spins come from semilocal functionals, and a hybrid too can misplace such a shell. That near the valence-band top, and at so high a charge, (+3/+2) may not lie in the gap at all, given the error of the correction for the cell's size.", "In the study in r²SCAN, the last hole at a charge of +3 is bound hardly more deeply, if at all, than one that traps itself in the perfect crystal, which gains 0.62 eV with its self-interaction avoided. So it may belong or pass to the host, and that charge may not be stable. HSE06 often makes so wide a gap too narrow, by a few tenths of an eV or, in the widest, by over 2 eV, so levels may lie further from one edge or both than is given, and one just inside the true gap may be missed."], "on DD-RSH-CAM": ["Our DFT code then relaxed the perfect cell and eight of the defect's structures in DD-RSH-CAM, on the same lattice. The perfect cell's atoms hardly moved. The valence-band top and the gap of 11.66 eV are DD-RSH-CAM's by our DFT code for the crystal's own cell, whose atoms were relaxed likewise, but on a k-mesh and with its symmetry kept. That narrowed the gap by 0.01 eV. DD-RSH-CAM's share of exact exchange falls from 100% at short range to 34% at long range, which is the inverse of the crystal's electronic permittivity, and is half way between at 0.3 Å.", "At each structure's end our DFT code searched for a lower electronic state, with the net spin free. The atoms were held in that search, so it can miss a state that is lower only once they have moved. For the states that count it found none more than 0.03 eV lower.", "At a charge of +1 the defect was also relaxed from the structure and spin that it has in HSE06, which gave no clearly lower state that it holds tightly.", "With r²SCAN, VASP also relaxed the states that are stable or nearly so in a larger supercell, of 224 atoms whose images lie 12.5 Å apart, and corrected them likewise. That changed their energies by −0.27 eV at +3, −0.13 eV at +2, −0.09 eV at +1, −0.11 eV at 0, −0.18 eV at −1, −0.31 eV at −2 and −0.43 eV at −3. DD-RSH-CAM wasn't run in that cell, and its energies at those charges are given the same changes. A still larger cell might move a level by up to as much again, either way. Any other charge takes the change of the nearest one that was repeated.", "As the Fermi level rises through the gap, the defect's charge goes from +3 to +2, then +1, then 0, then −1, then −2, then −3. (+3/+2) lies 1.13 eV above the valence-band top and 10.53 eV below the conduction-band bottom. (+2/+1) lies 2.40 eV above the valence-band top and 9.26 eV below the conduction-band bottom. (+1/0) lies 4.08 eV above the valence-band top and 7.58 eV below the conduction-band bottom. (0/−1) lies 6.80 eV above the valence-band top and 4.86 eV below the conduction-band bottom. (−1/−2) lies 8.85 eV above the valence-band top and 2.81 eV below the conduction-band bottom. (−2/−3) lies 9.52 eV above the valence-band top and 2.14 eV below the conduction-band bottom.", "Counting from the valence-band top, the study from r²SCAN's energies, in HSE06's gap of 9.6 eV, has (+3/+2) at 0.53 eV; (+2/+1) at 1.77 eV; (+1/0) at 3.32 eV; (0/−1) at 5.47 eV; (−1/−2) at 7.10 eV; (−2/−3) at 7.76 eV. That puts (+3/+2) 9.03 eV, (+2/+1) 7.80 eV, (+1/0) 6.24 eV, (0/−1) 4.10 eV, (−1/−2) 2.46 eV and (−2/−3) 1.81 eV below HSE06's conduction-band bottom.", "At a charge of +2, with one unpaired electron and 63% of the atoms' spin on one Rh, it has 5 O at 1.85 to 2.02 Å, where Be had 4 O at 1.64 Å, and lies 0.3 Å off the site. At a charge of −1, with two unpaired electrons and 82% of the atoms' spin on one Rh, it has 4 O at 2.07 to 2.10 Å, where Be had 4 O at 1.64 Å.", "The defect's own relaxation in DD-RSH-CAM gained 0.19 eV at +3, 0.17 eV at +2, 0.14 eV at +1, 0.01 eV at 0, 0.01 eV at −1, 0.03 eV at −2 and 0.05 eV at −3.", "At a charge of −1 the defect can capture a hole from the valence-band top, which frees 6.80 eV. The atoms then move, by 1.4 amu^½ Å in mass-weighted distance, and give 1.09 eV to phonons, so the emission peaks at 5.72 eV. Of that relaxation, 0.45 eV is the correction for the cell's size, mostly for the ions' polarisation beyond it. The motion and its forces are only those within the cell. By the forces that set off that motion, the phonons' mean energy is 109 meV, and so the Huang–Rhys factor is 9.9. That makes the band 0.81 eV wide at half its height in the cold, and 0.82 eV at 300 K. The two states' parabolas cross 7.5 eV up, which is the classical barrier to capture without light. Any error in DD-RSH-CAM's gap passes into these energies. Stiff modes rule the phonons' mean energy, so the Huang–Rhys factor is a lower bound. This isn't the light of a transition within Rh's own d or f shells, which wasn't calculated. This hybrid's light, as it's calculated here, wasn't checked against measurement.", "At a charge of −1 at least one starting structure didn't settle, or moved atoms too far out for this cell, and is left out. Where Rh has a partly filled d or f shell, its levels are less sure, since its starting structures and spins come from semilocal functionals, and a hybrid too can misplace such a shell.", "In the study in r²SCAN, the last hole at a charge of +3 is bound hardly more deeply, if at all, than one that traps itself in the perfect crystal, which gains 0.62 eV with its self-interaction avoided. So it may belong or pass to the host, and that charge may not be stable. In our tests on oxides of Zn, Cd or main-group metals, DD-RSH-CAM's gap was usually wider than the measured one, in nine of them by 0.7 eV on average. So this gap may be too wide, and levels may lie nearer one edge or both than is given.", "No charge more positive than +3 was calculated, though it may reach one, so a level may be missing, and the formation energy too high."]}, "run_times": ["HSE06 single point, with a search for lower states, in our DFT code, 2 runs (104 atoms): 123 to 614 s each on 8 vCPUs (AMD EPYC, Intel Xeon).", "HSE06 relaxation, with a search for lower states, in our DFT code, 9 runs (104 atoms): 61 to 2,647 s each on 8 vCPUs (AMD EPYC, Intel Xeon).", "HSE06 band edges of the host in our DFT code, 2 runs (4 atoms): 5 to 6 s each on 16 vCPUs (AMD EPYC).", "HSE06 relaxation of the host's own cell in our DFT code (4 atoms): 7 s on 8 vCPUs (AMD EPYC).", "DD-RSH-CAM single point, with a search for lower states, in our DFT code, 2 runs (104 atoms): 230 to 535 s each on 8 vCPUs (AMD EPYC, Intel Xeon).", "DD-RSH-CAM relaxation, with a search for lower states, in our DFT code, 9 runs (104 atoms): 119 to 3,142 s each on 8 vCPUs (AMD EPYC, Intel Xeon).", "DD-RSH-CAM band edges of the host in our DFT code (4 atoms): 6 s on 16 vCPUs (AMD EPYC).", "DD-RSH-CAM relaxation of the host's own cell in our DFT code (4 atoms): 14 s on 8 vCPUs (AMD EPYC).", "DD-RSH-CAM band edges of the host in our DFT code (4 atoms): 28 s on 8 vCPUs (Intel Xeon).", "HSE06 single point of a reference in our DFT code, 2 runs (1 to 2 atoms): 10 to 18 s each on 8 vCPUs (AMD EPYC).", "r²SCAN single point, with a search for lower states, in our DFT code, 8 runs (104 atoms): 62 to 145 s each on 8 vCPUs (Intel Xeon).", "r²SCAN single point of a reference in our DFT code, 2 runs (1 to 2 atoms): 3 s each on 8 vCPUs (AMD EPYC).", "G₀W₀ of the host in our DFT code (4 atoms): 12 s on 16 vCPUs (Intel Xeon).", "G₀W₀ of a doped supercell in our DFT code, 2 runs (104 atoms): 38 to 39 s each on 16 vCPUs (AMD EPYC)."]}